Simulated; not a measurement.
{"material": "amorphous Si₇₅C₁₇O₈ at 2.451 g/cm³", "nominal_atomic_percent": {"C": 17.0, "O": 8.0, "Si": 75.0}, "how_its_cells_were_made": "Learned potentials (NEPs) cooled 6 melts of about 100 atoms (starting temperature 3200 to 3700 K) at 6.9 to 31 K/ps, at the stated density. Of several coolings of each, the amorphous one of lowest energy was annealed by the learned potential PET-MAD. The amorphous ones were 6 from the NEP fitted to PBEsol. VASP, in r²SCAN+rVV10 without spin, then relaxed each glass's atoms at 0 K. Springs hindered gas molecules from forming while it was hot, and O from bonding to C or H. The density is an input. So fast a quench leaves far more dangling bonds than a real film has, and the composition may really crystallise or unmix.", "cells": 6, "density": {"method": "It's an input.", "g_per_cm3": 2.45}, "pressure": {"method": "The static pressure at that density, in r²SCAN+rVV10 by our DFT code.", "known_error": "It was within 1.5 GPa of VASP's in 19 films. It depends on the quench, and isn't a prediction of a deposited film's stress.", "gpa": -2.9}, "thermal_conductivity": {"method": "Calculated by the harmonic theory of Allen and Feldman, in r²SCAN+rVV10 without spin, by our plane-wave PAW DFT code. That relaxed each cell's atoms again at its volume, to 0.003 eV/Å, and found its force constants by perturbation theory, at 500 eV and the k-point (¼, ¼, ¼). They were interpolated to 4×4×4 wavevectors. The long-ranged forces of the Born charges are left out in every cell, where the filled and empty levels at that k-point, which may be a defect's, lie within 0.5 eV, and the levels there are smeared by 0.05 eV. A mode's diffusivity sums its couplings to the others by the heat flux, and we gave that sum's delta function a Gaussian's standard deviation of 1.2 meV, which is four spacings of the lower half of the modes. The modes have Bose–Einstein statistics, and the structure is frozen at every temperature. Anharmonicity, the long free paths of sound waves, any electrons' heat and a film's interfaces are left out.", "known_error": "It failed its check, and can read far too low. For 17 films of silicon nitride, silicon and carbon at room temperature, it gave a median 0.7 of the measured value, and 0.4 to 1.0 for eight in ten. It told them apart no better than one constant does. Hydrogenated silicon came out at a third of the measured value, and a bulk diamond-like carbon at under a tenth. Three carbon films read 0.8 to 1.5 at room temperature, and 0.4 to 0.9 at 100 K.", "numerical_tests": "In tests on ten networks' cells, more k-points moved the value at 300 K by 1% or less, and the Born charges' forces by up to 3%. Twice the atoms raised silicon's by 11%. VASP's force constants, with our own sum, agreed within about 1% in one cell.", "cautions": ["Some of these results are doubtful; see the notes after them."], "at_300_k_w_per_m_k": 0.741, "its_standard_error_over_the_cells": 0.01, "by_cell_at_300_k_w_per_m_k": {"1": 0.707, "2": 0.726, "3": 0.773, "4": 0.775, "5": 0.703, "6": 0.762}, "thermal_diffusivity_at_300_k_mm2_per_s": 0.408, "by_temperature_w_per_m_k": {"100 K": 0.407, "150 K": 0.559, "200 K": 0.65, "250 K": 0.706, "300 K": 0.741, "400 K": 0.781, "500 K": 0.802, "600 K": 0.814}, "notes_on_the_results": {"cautions": ["In every cell, halving or doubling the Gaussian changes the value at 100 K by 12 to 18%."]}}, "minimum_thermal_conductivity": {"method": "Cahill and Pohl's formula, for comparison, with the speeds of sound from Voigt's averages of VASP's r²SCAN+rVV10 elastic constants. For those a learned potential proposed how the ions follow a strain.", "known_error": "For 17 films, the value at 300 K was a median 0.75 of the measured one, and 0.55 to 1.5 for eight in ten. It told them apart no better than one constant does.", "longitudinal_and_transverse_speeds_km_per_s": [8.1, 4.92], "at_300_k_w_per_m_k": 1.2, "at_high_temperature_w_per_m_k": 1.5}, "thermodynamics": {"method": "Our harmonic sums over the same r²SCAN+rVV10 modes of our DFT code, at constant volume.", "known_error": "They weren't checked against measurements. They leave out anharmonicity, expansion, the glass transition and the configurational entropy.", "heat_capacity_j_per_g_k": {"100 K": 0.26, "150 K": 0.432, "200 K": 0.566, "250 K": 0.666, "300 K": 0.741, "400 K": 0.838, "500 K": 0.894, "600 K": 0.929}, "vibrational_entropy_at_300_k_j_per_k_and_mole_of_atoms": 16.6, "zero_point_energy_mev_per_atom": 75.6}, "vibrations": {"method": "Our sums over the same harmonic r²SCAN+rVV10 modes and Allen–Feldman diffusivities of our DFT code, with the cells pooled. A participation ratio is 1 where all atoms share a mode's energy equally.", "known_error": "They weren't checked against measurements. In four cells of various glasses, VASP's wavenumbers agreed within about 5 cm⁻¹ (root mean square). So small a cell describes the lowest band poorly, and overstates a localised mode's participation ratio.", "columns": ["per cent of the modes", "their mean diffusivity in mm²/s", "per cent of the conductivity at 300 K", "their mean participation ratio at Γ"], "by_wavenumber_per_cm": {"0 to 100": [2.5, 1.938, 16.3, 0.24], "100 to 200": [18.4, 0.596, 35.4, 0.43], "200 to 300": [16.7, 0.469, 23.6, 0.44], "300 to 400": [17.5, 0.33, 15.6, 0.42], "400 to 500": [17.4, 0.176, 7.2, 0.32], "500 to 600": [7.2, 0.063, 0.9, 0.15], "600 to 700": [6.0, 0.04, 0.4, 0.1], "700 to 800": [6.9, 0.037, 0.3, 0.09], "800 to 900": [4.5, 0.027, 0.1, 0.05], "900 to 1000": [2.0, 0.014, 0.0, 0.03], "1000 to 1100": [0.8, 0.008, 0.0, 0.02], "1100 to 1200": [0.1, 0.0, 0.0, 0.02]}}, "run_times": ["r²SCAN+rVV10 relaxation, perturbation theory and Allen–Feldman sums in our DFT code, 6 runs (100 atoms): 595 to 716 s each on 16 vCPUs (AMD EPYC)."]}